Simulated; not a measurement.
{"formula": "Al5As3Se3", "space_group": "Pmm2", "property": "spin–orbit splittings at the band edges", "method": {"name": "r²SCAN with spin–orbit coupling", "program": "dft", "known_error": "In our tests on 11 semiconductors with no atom heavier than tellurium, r²SCAN's split-off energies were typically 5% under the measured ones (in Carrier and Wei, arXiv:cond-mat/0403409), while its gaps are usually too narrow, and its spin splittings have had only one test against measurement (Sakano et al., arXiv:1205.3005)."}, "notes": ["The bands, and so the gap, were made self-consistent with spin–orbit coupling, with no atom moved.", "The remaining notes are on the crystal's structure and ground state.", "The gap in r²SCAN is typically 20 to 30% too narrow, by our tests."], "values": {"r²SCAN_gap_without_the_coupling_eV": 1.67, "r²SCAN_gap_with_the_coupling_eV": 1.66, "valence_top_at": "Γ", "conduction_bottom_at": "Γ", "valence_spin_splitting_meV": 0, "valence_spin_splitting_coefficient_α_eV_Å": 0.05, "conduction_spin_splitting_meV": 0, "conduction_spin_splitting_coefficient_α_eV_Å": "under 0.05"}, "structure": {"cell": {"a": 3.951, "b": 11.841, "c": 5.663}, "sites": [["Al", "1a", 0, 0, 0], ["Al", "2g", 0, 0.3418, 0.01], ["Al", "2h", 0.5, 0.1692, 0.5038], ["As", "1c", 0.5, 0, 0.255], ["As", "2g", 0, 0.1722, 0.7573], ["Se", "1b", 0, 0.5, 0.768], ["Se", "2h", 0.5, 0.3404, 0.2706]], "relaxed_in": "r²SCAN", "starting_structure": "a calculated one, made by putting other elements into a structure from the Materials Project or the Crystallography Open Database and relaxing it with the learned potential PET-OMat"}, "ground_state": {"method": "r²SCAN", "program": "dft", "energy_above_hull_meV_per_atom": 6, "magnetic_order": "none"}, "notes_on_the_results": {"notes": ["Without the coupling, neither edge is a threefold level that lies clear of the other bands, so no split-off energy is given.", "Spins at the valence edge: the band's two branches lie within 1 meV of each other. Near Γ they part by 2αk, with a linear coefficient α of 0.05 eV Å along [1 0 0] and next to nothing across it. The spins keep mostly to one axis, along [0 1 0]. Their component along it makes up 97% of their squared length, with each direction of k weighted by its splitting squared. Rashba's pattern makes up 32% of the spins' squared length, with the same weights.", "Spins at the conduction edge: the band's two branches lie within 1 meV of each other. Near Γ they have no splitting that is linear in k, or one with a coefficient under 0.05 eV Å. The fit gives about 0.020, which is too small to be resolved here."]}, "run_times": {"this_property": ["r²SCAN+SOC single point with band energies (11 atoms, 32 k-points, with a search for the band edges over many further k-points): 49 s on 16 vCPUs (AMD EPYC)."]}}